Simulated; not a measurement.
{"formula": "Pd4Pt3Ag2", "space_group": "C2/m", "property": "electric field gradients and quadrupole couplings", "method": {"name": "r²SCAN", "program": "our DFT code", "known_error": "These runs use our DFT code's usual PAW data, as the ground state did."}, "notes": ["The gradients are for atoms at rest. Vzz is the tensor's principal value of largest size. A coupling is the size of eQVzz/h, for the isotope's tabulated quadrupole moment Q (Stone, IAEA, INDC(NDS)-0833, 2021). A site's number counts its element's sites in the structure's order.", "Spin–orbit coupling is left out, which can move the gradients at and beside Pt. In our tests it moved some heavy elements' by next to nothing, and Bi's in Bi₂Se₃ by over half.", "The gradients are those of the magnetic state, whose order, uneven filling of the orbitals or slight distortion can give a site a gradient or an asymmetry that the structure's symmetry forbids. Where it makes a site's atoms differ, the largest is given. An NQR line leaves out the hyperfine field of that order, which would split it."], "caution": "Some of these results are doubtful; see the notes after them.", "values": {"sites": {"Pd1": {"Vzz_1e21_V_per_m2": -2.97, "asymmetry": 0.33, "isotope": "105Pd", "quadrupole_coupling_size_MHz": 47.4, "highest_NQR_line_MHz": 13.9}, "Pd2": {"Vzz_1e21_V_per_m2": -1.41, "asymmetry": 0.14, "isotope": "105Pd", "quadrupole_coupling_size_MHz": 22.5, "highest_NQR_line_MHz": 6.72}, "Pt1": {"Vzz_1e21_V_per_m2": -5.62, "asymmetry": 0.24, "Vzz_axis": "along a"}, "Pt2": {"Vzz_1e21_V_per_m2": -8.27, "asymmetry": 0.46, "Vzz_axis": "at 90° to its shortest bond (to Pt)"}, "Ag": {"Vzz_1e21_V_per_m2": 2.21, "asymmetry": 0.07}}}, "structure": {"cell": {"a": 14.527, "b": 2.754, "c": 7.727, "beta": 115.52}, "sites": [["Pd", "4i", 0.1854, 0, 0.3317], ["Pd", "4i", 0.4817, 0, 0.6723], ["Pt", "2a", 0, 0, 0], ["Pt", "4i", 0.1463, 0, 0.6573], ["Ag", "4i", 0.3328, 0, 0.0013]], "relaxed_in": "r²SCAN", "starting_structure": "a calculated one from the Alexandria database"}, "ground_state": {"method": "r²SCAN", "program": "our DFT code", "energy_above_hull_meV_per_atom": 68, "magnetic_order": "ferromagnetic", "kind_of_order_is_decided_in_this_method": false}, "notes_on_the_results": {"notes": ["By Löwdin's projections in our DFT code, Pt1's d orbitals hold 9.08 electrons, and dxy + dx²−y² − (dxz + dyz)/2 − dz² is −0.18, with z along the axis of Vzz; Pt2's d orbitals hold 9.06 electrons, and dxy + dx²−y² − (dxz + dyz)/2 − dz² is −0.20, with z along the axis of Vzz. These counts move charge from anions to cations, so they compare only between sites with like neighbours, and to about 0.03 electron. A positive imbalance makes Vzz more positive, but uneven p orbitals, which aren't counted, often outweigh it.", "The gradient at Pd1, Pd2, Pt1 and Pt2 is what is left of large parts that cancel. In our repeats of gradients over 0.3 × 10²¹ V/m² that passed our other checks, our DFT code's and VASP's sizes differed by over a quarter at 3 of 36 sites of Pd.", "At Pd1, Pd2 and Ag, a coarser mesh of k-points may change the gradient by up to a quarter, or by 0.04 × 10²¹ V/m² where it is small.", "We haven't compared a gradient at Pt1 and Pt2 with measurement, so the known error doesn't cover it.", "The remaining notes are on the crystal's structure and ground state.", "The magnetic order is undecided, since the lowest states are too close to rank with confidence. DFT often gives a metal weak moments that the real one lacks, so this one's may not be real.", "The moments vanish in a run with spin–orbit coupling, so the magnetic order that is given may exist only without it."]}, "run_times": {"this_property": ["Our DFT code, r²SCAN single point with electric field gradients (9 atoms, 2,700 k-points, spin-polarised): 6.3 min on 16 vCPUs (Intel Xeon).", "Our DFT code, r²SCAN single point with electric field gradients on a coarser k-mesh as a check (9 atoms, 1,344 k-points, spin-polarised): 83 s on 16 vCPUs (Intel Xeon).", "Our DFT code, r²SCAN single point (9 atoms, 648 k-points, spin-polarised): 63 s on 16 vCPUs (AMD EPYC).", "Together these used 2.3 vCPU-hours."]}}